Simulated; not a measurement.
{"formula": "Ta4GaC3", "space_group": "P6_3/mmc", "property": "optical response and colour of a metal", "method": {"name": "r²SCAN", "program": "dft", "known_error": "In our tests on 21 metals, its reflectance near 633 nm missed the measured one by 4 percentage points in the median, but by 19 to 28 in copper, TiN and AuAl₂, and in an earlier test by 38 in VN."}, "notes": ["The spectrum is that of independent particles, without local fields or spin–orbit coupling. The free electrons' damping isn't calculated, but taken as 0.1 eV. The transitions between bands are smeared by 0.1 eV, and their lifetimes, which would smooth peaks and dips, are left out.", "A reflectance is a flat surface's at normal incidence, and the colour is that of its mirror reflection in daylight. They and ε are means over polarisations. The film is free-standing and has that mean ε, and the sunlight is AM1.5G. The sphere is far smaller than the wavelength, and a value for a range is a mean over photon energy.", "The lowest plasmon is taken as the first energy at which ε₁ rises through zero with an ε₂ under 2, or under 5 if that zero is sharp. The strongest peak of energy loss can lie far higher. Over 8 eV ε₁ often grazes zero, so the plasmon can be many eV wide, and another zero could have counted. Its energy hasn't been tested against measurement."], "structure": {"cell": {"a": 3.137, "c": 23.811}, "sites": [["Ta", "4e", 0, 0, 0.159], ["Ta", "4f", "1/3", "2/3", 0.0561], ["Ga", "2c", "1/3", "2/3", 0.25], ["C", "2a", 0, 0, 0], ["C", "4f", "1/3", "2/3", 0.6092]], "relaxed_in": "r²SCAN", "starting_structure": "a calculated one, made by putting other elements into a structure from the Materials Project or the Crystallography Open Database and relaxing it with the learned potential PET-OMat"}, "values": {"unscreened_plasma_energy_of_free_electrons_eV": 4.01, "least_unscreened_plasma_energy_over_polarisations_eV": 3.51, "polarisation_of_plasmon_and_onset": "across c", "lowest_plasmon_eV": 22.52, "interband_onset_eV": null, "reflectance_percent": {"450 nm": 55, "550 nm": 59, "633 nm": 56, "650 nm": 56}, "permittivity_at_633_nm": {"ε1": 12, "ε2": 31}, "interband_ε2": {"0.5 eV": 41, "0.75 eV": 17, "1 eV": 18, "1.25 eV": 20, "1.5 eV": 27, "2 eV": 31, "3 eV": 19, "5 eV": 9.5}, "colour_CIELAB": {"L*": 81, "a*": -4, "b*": 2, "C*": 4}, "sunlight_absorbed_by_an_opaque_piece_percent": 44, "daylight_through_a_10_nm_film_percent": 13, "width_of_hyperbolic_range_eV": 0.0, "absorption_of_a_small_sphere_in_water_um2_per_um3": {"400 to 700 nm": 11, "700 to 1350 nm": 3.8}, "mean_interband_ε2_from_800_to_2500_nm": 21}, "ground_state": {"method": "r²SCAN", "program": "dft", "energy_above_hull_meV_per_atom": 0, "magnetic_order": "none"}, "notes_on_the_results": {"notes": ["The free electrons' plasma energy is 4.01 eV (4.2 across c and 3.5 along c). The plasmon is given for light polarised across c, where the crystal conducts best. That polarisation's ε₁ first rises through zero at 0.94 eV, but with an ε₂ of 23 that is too damped to count as a plasmon. The lowest zero that is sharp, or has little loss, is the plasmon at 22.52 eV.", "Up to 8 eV, the mean ε₂ of the transitions between bands has a local peak of 32 at 2.2 eV. For light polarised across c, the ε₂ of the transitions between bands is already over 1 at 0.3 eV, the lowest energy that is looked at, so no onset is given. A clear window, in which it stays under 1 just above the plasmon, is looked for only where the plasmon lies under 5 eV.", "At 633 nm, depending on the polarisation, it reflects 54% across c and 61% along c, a contrast of 7 points.", "The absorption of a small sphere of it in water has no strong, clear peak between 0.5 and 5 eV, but rises to 46 μm² per μm³ by 5 eV. The sphere's plasmon needs ε₁ near −3.5 and a small ε₂.", "From 3.05 eV to 4.57 eV, ε₁ is negative for one polarisation and positive for another, and that is the widest of several such stretches. But to count as hyperbolic it has to be larger in size than ε₂ in both, and no such range is 0.05 eV wide. Within that stretch it comes nearest at 3.96 eV, where ε is −3.7 + 15i across c and 2.0 + 12i along c."]}, "run_times": {"this_property": ["r²SCAN single point with independent-particle optics (16 atoms, 392 k-points, 105 empty bands): 23 min on 4 vCPUs (AMD EPYC)."]}}